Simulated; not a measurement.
{"formula": "Ti3Fe8Si", "space_group": "R3m", "property": "Bader charges", "method": {"name": "r²SCAN, with Bader's analysis of the density", "program": "our DFT code", "known_error": "In our tests on over 100 crystals, our DFT code's and VASP's mean charges of an element differed by 0.01 e in the median, and by about 0.3 e at most, in perchlorates, where our DFT code's match a calculation with all the electrons."}, "notes": ["Sites are numbered by element in the order of the structure's list, and are given only where an element's atoms differ by 0.05 e or more.", "A Bader charge is not an oxidation state: in a salt it's usually smaller, and in an alloy it also counts how the atoms share the space.", "Our own script averages the atoms' charges, and gives any maximum of the density on a bond between two like atoms of a non-metal or metalloid to those atoms.", "Electrons between the atoms, as in an electride, count as an atom's unless the density has a maximum there.", "The remaining notes are on the crystal's structure and ground state.", "r²SCAN puts the magnetic metals Cr, Fe and Co too low in energy beside many of their compounds, so one that has been made can seem unstable, most of all where that element is among its competing phases.", "r²SCAN can give a metal moments that are too large, or that the real one lacks, and can choose the wrong order."], "structure": {"cell": {"a": 4.789, "c": 23.46}, "sites": [["Ti", "3a", 0, 0, 0], ["Ti", "3a", 0, 0, 0.1277], ["Ti", "3a", 0, 0, 0.506], ["Fe", "3a", 0, 0, 0.3145], ["Fe", "3a", 0, 0, 0.8147], ["Fe", "9b", 0.1672, 0.8328, 0.3975], ["Fe", "9b", 0.1669, 0.8331, 0.8986], ["Si", "3a", 0, 0, 0.6285]], "relaxed_in": "r²SCAN", "starting_structure": "a guess, made by putting other elements into a known structure and scaling its cell"}, "values": {"mean_charges_e": {"Ti": 1.31, "Fe": -0.43, "Si": -0.5}, "charges_of_unlike_sites_e": {"Fe1": -0.26, "Fe2": -0.59, "Fe3": -0.47, "Fe4": -0.39}, "mean_basin_volumes_Å3": {"Ti": 10.6, "Fe": 13.3, "Si": 17.1}}, "ground_state": {"method": "r²SCAN", "program": "our DFT code", "energy_above_hull_meV_per_atom": 126, "magnetic_order": "ferrimagnetic"}, "run_times": {"this_property": ["Our DFT code, r²SCAN single point with Bader charges (12 atoms, 784 k-points, spin-polarised): 90 s on 16 vCPUs (Intel Xeon)."]}}